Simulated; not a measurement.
{"formula": "Ti3SnC2", "space_group": "P6_3/mmc", "property": "electric field gradients and quadrupole couplings", "method": {"name": "r²SCAN", "program": "dft", "known_error": "In our tests on 74 crystals, 83 quadrupole couplings of various elements lay typically 10% from the measured ones, and within 25% four times in five, though small ones can be far off."}, "notes": ["The gradients are for atoms at rest. Vzz is the tensor's principal value of largest size. A coupling is the size of eQVzz/h, for the isotope's tabulated quadrupole moment Q (Stone, IAEA, INDC(NDS)-0833, 2021). A site's number counts its element's sites in the structure's order.", "Spin–orbit coupling is left out, which can move the gradients at and beside Sn. In our tests it moved some heavy elements' by next to nothing, and Bi's in Bi₂Se₃ by over half."], "caution": "Some of these results are doubtful; see the notes after them.", "structure": {"cell": {"a": 3.138, "c": 18.67}, "sites": [["Ti", "2a", 0, 0, 0], ["Ti", "4f", "1/3", "2/3", 0.1245], ["Sn", "2b", 0, 0, 0.25], ["C", "4f", "1/3", "2/3", 0.5685]], "relaxed_in": "r²SCAN", "starting_structure": "a calculated one from the Materials Project"}, "values": {"sites": {"Ti1": {"Vzz_1e21_V_per_m2": -0.15, "asymmetry": 0.0, "Vzz_axis": "along c", "isotope": "49Ti", "quadrupole_coupling_size_MHz": 0.886, "highest_NQR_line_MHz": 0.19}, "Ti2": {"Vzz_1e21_V_per_m2": 2.79, "asymmetry": 0.0, "Vzz_axis": "along c", "isotope": "49Ti", "quadrupole_coupling_size_MHz": 16.6, "highest_NQR_line_MHz": 3.56}, "Sn": {"Vzz_1e21_V_per_m2": -29.1, "asymmetry": 0.0}, "C": {"Vzz_1e21_V_per_m2": 0.4, "asymmetry": 0.0}}}, "ground_state": {"method": "r²SCAN", "program": "dft", "energy_above_hull_meV_per_atom": 0, "magnetic_order": "none"}, "notes_on_the_results": {"notes": ["At Sn and C, a coarser mesh of k-points may change the gradient by up to a quarter, or by 0.04 × 10²¹ V/m² where it is small."]}, "run_times": {"this_property": ["r²SCAN single point with electric field gradients (12 atoms, 1,600 k-points): 8 s on 16 vCPUs (AMD EPYC).", "r²SCAN single point with electric field gradients (12 atoms, 768 k-points): 14 s on 4 vCPUs (AMD EPYC).", "Together these used 3.1 vCPU-minutes."]}}